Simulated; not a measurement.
{"formula": "Ca3Cu4Zn2", "space_group": "C2/m", "property": "optical response and colour of a metal", "method": {"name": "r²SCAN", "program": "dft", "known_error": "In our tests on 21 metals, its reflectance near 633 nm missed the measured one by 4 percentage points in the median, but by 19 to 28 in copper, TiN and AuAl₂, and in an earlier test by 38 in VN."}, "notes": ["The spectrum is that of independent particles, without local fields or spin–orbit coupling. The free electrons' damping isn't calculated, but taken as 0.1 eV. The transitions between bands are smeared by 0.1 eV, and their lifetimes, which would smooth peaks and dips, are left out.", "A reflectance is a flat surface's at normal incidence, and the colour is that of its mirror reflection in daylight. They and ε are means over polarisations. The film is free-standing and has that mean ε, and the sunlight is AM1.5G. The sphere is far smaller than the wavelength, and a value for a range is a mean over photon energy.", "r²SCAN puts the filled d bands of Cu too high, so any transitions from them begin too low, in a true metal by some tenths of an eV.", "The lowest plasmon is taken as the first energy at which ε₁ rises through zero with an ε₂ under 2, or under 5 if that zero is sharp. The strongest peak of energy loss can lie far higher. Over 8 eV ε₁ often grazes zero, so the plasmon can be many eV wide, and another zero could have counted. Its energy hasn't been tested against measurement."], "structure": {"cell": {"a": 10.313, "b": 4.248, "c": 8.266, "beta": 102.03}, "sites": [["Ca", "2a", 0, 0, 0], ["Ca", "4i", 0.3777, 0, 0.6197], ["Cu", "4i", 0.087, 0, 0.6368], ["Cu", "4i", 0.2561, 0, 0.917], ["Zn", "4i", 0.3165, 0, 0.2237]], "relaxed_in": "r²SCAN", "starting_structure": "a calculated one from the Open Quantum Materials Database"}, "values": {"unscreened_plasma_energy_of_free_electrons_eV": 4.76, "least_unscreened_plasma_energy_over_polarisations_eV": 3.16, "polarisation_of_plasmon_and_onset": "in the direction in which the crystal conducts best", "lowest_plasmon_eV": 11.18, "interband_onset_eV": null, "reflectance_percent": {"450 nm": 61, "550 nm": 68, "633 nm": 72, "650 nm": 73}, "permittivity_at_633_nm": {"ε1": -11, "ε2": 7.6}, "interband_ε2": {"0.5 eV": 109, "0.75 eV": 51, "1 eV": 27, "1.25 eV": 16, "1.5 eV": 11, "2 eV": 7.1, "3 eV": 3.9, "5 eV": 4.5}, "plasmonic_quality_−ε1/ε2_at_633_nm": 1.5, "colour_CIELAB": {"L*": 86, "a*": -1, "b*": 6, "C*": 6}, "sunlight_absorbed_by_an_opaque_piece_percent": 26, "daylight_through_a_10_nm_film_percent": 45, "width_of_hyperbolic_range_eV": 0.0, "absorption_of_a_small_sphere_in_water_um2_per_um3": {"400 to 700 nm": 34, "700 to 1350 nm": 4.3}, "mean_interband_ε2_from_800_to_2500_nm": 36}, "ground_state": {"method": "r²SCAN", "program": "dft", "energy_above_hull_meV_per_atom": 0, "magnetic_order": "none"}, "notes_on_the_results": {"notes": ["The free electrons' plasma energy is 4.76 eV (5.8 along b, 4.9 at 28° from c and 3.2 at 15° from a). The plasmon is given for light polarised in the direction in which the crystal conducts best. That polarisation's ε₁ first rises through zero at 4.20 eV, but with an ε₂ of 4.1 that is too damped to count as a plasmon. With such a loss a zero counts only if its width is under a fifth of its energy, and this one's width is 2.73 eV. The lowest zero that is sharp, or has little loss, is the plasmon at 11.18 eV.", "Up to 8 eV, the mean ε₂ of the transitions between bands has a local peak of 5.0 at 4.4 eV. For light polarised in the direction in which the crystal conducts best, the ε₂ of the transitions between bands is already over 1 at 0.3 eV, the lowest energy that is looked at, so no onset is given. A clear window, in which it stays under 1 just above the plasmon, is looked for only where the plasmon lies under 5 eV.", "At 633 nm, by axis, ε is −16 + 9.0i at 28° from c, −14 + 4.3i along b and −3.1 + 9.6i at 16° from a. Depending on the polarisation, the reflectance runs from 50 to 87%, a contrast of 37 points.", "The absorption of a small sphere of it in water has no strong, clear peak between 0.5 and 5 eV, but rises to 92 μm² per μm³ by 5 eV. The sphere's plasmon needs ε₁ near −3.5 and a small ε₂.", "From 3.12 eV to 4.50 eV, ε₁ is negative for one polarisation and positive for another. But to count as hyperbolic it has to be larger in size than ε₂ in both, and no such range is 0.05 eV wide. Within that stretch it comes nearest at 4.04 eV, where ε is −2.2 + 2.8i at 39° from c and 1.9 + 5.8i at 27° from a."]}, "run_times": {"this_property": ["r²SCAN single point with independent-particle optics (9 atoms, 400 k-points, 200-point k-mesh for the optics, 134 bands, k·p interpolation between the k-points): 40 s on 16 vCPUs (AMD EPYC)."]}}